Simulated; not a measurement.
{"formula": "Cs2KPdF6", "space_group": "I4/mmm", "property": "band gap and magnetic moments under pressure", "method": {"name": "r²SCAN, from cells of slightly less and more volume with the shape and atoms relaxed, at 0 K", "program": "dft", "known_error": "In our tests of r²SCAN on nine mostly stiff crystals without moments, the gap's dE/d ln V was on average 1.0 eV from the measured one and its dE/dP 7 meV per GPa, though a soft crystal's error per GPa can be many times that, and those tests say nothing of a magnet's slopes."}, "notes": ["The remaining notes are on the crystal's structure and ground state.", "r²SCAN can choose the wrong magnetic order, or give one to a crystal that really has none."], "caution": "Some of these results are doubtful; see the notes after them.", "structure": {"cell": {"a": 6.364, "c": 9.437}, "sites": [["Cs", "4d", 0, 0.5, 0.25], ["K", "2a", 0, 0, 0], ["Pd", "2b", 0, 0, 0.5], ["F", "4e", 0, 0, 0.2684], ["F", "8h", 0.2816, 0.2816, 0]], "relaxed_in": "r²SCAN", "starting_structure": "a calculated one from the Materials Project"}, "values": {"gap_slope_with_pressure_meV_per_GPa": -16.4, "gap_slope_with_log_volume_eV": 0.63, "least_direct_gap_slope_with_log_volume_eV": 0.65, "log_moment_slope_with_log_volume": 0.01, "hydrostatic_bulk_modulus_GPa": 38.6}, "ground_state": {"method": "r²SCAN", "program": "dft", "energy_above_hull_meV_per_atom": 0, "band_gap_eV": 1.15, "magnetic_order": "antiferromagnetic"}, "notes_on_the_results": {"notes": ["With 2% less and more volume (steps of 0.02 in ln V), and the shape and atoms relaxed, in the same magnetic order, the pressure changes by +0.81 and −0.73 GPa, which is a bulk modulus of 38.6 GPa. Each 1% of volume changes a by 0.33% and c by 0.35%.", "The r²SCAN gap changes by −13 meV when squeezed and by +13 meV when stretched, so dE/d ln V is 0.63 eV and dE/dP is −16.4 meV per GPa.", "The least direct gap changes by −13 meV when squeezed and by +13 meV when stretched, so its dE/d ln V is 0.65 eV and its dE/dP is −16.8 meV per GPa.", "The integral of the spin density's size, which is 0.11 μB per atom, changes by −0.02% when squeezed and by +0.01% when stretched, so d ln m/d ln V is 0.01.", "A slope of under 1 eV in the volume is within the method's error, so even its sign is unsure.", "The remaining notes are on the crystal's structure and ground state.", "Learned potentials relaxed some other structures of this formula and put them higher, and DFT didn't calculate them, so one may still be lower.", "Without a U, the gap in r²SCAN of a compound with moments on an open d shell can be several times too narrow."]}, "run_times": {"this_property": ["r²SCAN relaxation in a fixed cell, 7 runs (20 atoms, 108 k-points, spin-polarised): from 29 s (2 steps) to 59 s (1 step) on 16 vCPUs (Intel Xeon), summing to 4.8 min.", "r²SCAN single point with band energies, 3 runs (20 atoms, 108 k-points, bands at 42 k-points, spin-polarised): 22 to 46 s each on 16 vCPUs (Intel Xeon), summing to 1.7 min.", "Together these used 1.7 vCPU-hours."]}}